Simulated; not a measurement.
{"formula": "Na3Sc2PaTe6", "space_group": "C2/m", "property": "electric field gradients and quadrupole couplings", "method": {"name": "r²SCAN+rVV10", "program": "dft", "known_error": "In our tests on 74 crystals, none a known magnet or with a U, 83 quadrupole couplings lay typically 10% from the measured ones, but small ones can be far off, and in four salts with nearly degenerate d orbitals Fe's Mössbauer splittings were mostly 1.6 to 3 times too large."}, "notes": ["The gradients are for atoms at rest. Vzz is the tensor's principal value of largest size. A coupling is the size of eQVzz/h, for the isotope's tabulated quadrupole moment Q (Stone, IAEA, INDC(NDS)-0833, 2021). A site's number counts its element's sites in the structure's order.", "Spin–orbit coupling is left out, which can move the gradients at and beside Pa and Te. In our tests it moved some heavy elements' by next to nothing, and Bi's in Bi₂Se₃ by over half.", "The gradients are those of the magnetic state, whose order, uneven filling of the orbitals or slight distortion can give a site a gradient or an asymmetry that the structure's symmetry forbids. Where it makes a site's atoms differ, the largest is given. An NQR line leaves out the hyperfine field of that order, which would split it.", "The remaining notes are on the crystal's structure and ground state.", "Few compounds of Pa have been made, so a missing competing phase is likelier than usual.", "A partly filled 5f shell has several states in r²SCAN, and a calculation can end in one that is up to 0.1 eV per atom above the lowest, with another gap and another ranking of the magnetic orders. In our tests, r²SCAN's volumes for metals with moments on uranium, plutonium or americium ran from 6% too small to 15% too large.", "The ground state's moments on protactinium are the spins alone, without the orbital moments that spin–orbit coupling brings. The real moments on protactinium, and their order, may be quite different, and in many such metals they vanish.", "DFT can miss strong correlation in the 5f bands of protactinium, so the real states at the Fermi level may be quite different.", "r²SCAN+rVV10 can give a metal moments that are too large, or that the real one lacks, and can choose the wrong order."], "caution": "Some of these results are doubtful; see the notes after them.", "values": {"sites": {"Na1": {"Vzz_1e21_V_per_m2": -0.3, "asymmetry": 0.22, "Vzz_axis": "towards a neighbouring Te", "isotope": "23Na", "quadrupole_coupling_size_MHz": 0.745, "highest_NQR_line_MHz": 0.375}, "Na2": {"Vzz_1e21_V_per_m2": 0.16, "asymmetry": 0.81, "Vzz_axis": "at 82° to its shortest bond (to Te)", "isotope": "23Na", "quadrupole_coupling_size_MHz": 0.405, "highest_NQR_line_MHz": 0.224}, "Sc": {"Vzz_1e21_V_per_m2": -0.47, "asymmetry": 0.17, "isotope": "45Sc", "quadrupole_coupling_size_MHz": 2.5, "highest_NQR_line_MHz": 0.533}, "Pa": {"Vzz_1e21_V_per_m2": null}, "Te1": {"Vzz_1e21_V_per_m2": -6.6, "asymmetry": 0.18}, "Te2": {"Vzz_1e21_V_per_m2": -6.61, "asymmetry": 0.2}}}, "structure": {"cell": {"a": 7.412, "b": 12.864, "c": 7.852, "beta": 108.45}, "sites": [["Na", "2a", 0, 0, 0], ["Na", "4g", 0, 0.3386, 0], ["Sc", "4h", 0, 0.1671, 0.5], ["Pa", "2d", 0, 0.5, 0.5], ["Te", "4i", 0.2297, 0, 0.7298], ["Te", "8j", 0.2506, 0.3266, 0.7311]], "relaxed_in": "r²SCAN+rVV10", "starting_structure": "a calculated one from the Alexandria database"}, "ground_state": {"method": "r²SCAN+rVV10", "program": "dft", "energy_above_hull_meV_per_atom": 20, "magnetic_order": "ferromagnetic", "kind_of_order_is_decided_in_this_method": false}, "notes_on_the_results": {"notes": ["In 10²¹ V/m², Vzz comes out as +4.19 (asymmetry 0.51) at Pa. That isn't given as a value, since the f shell may be partly filled, and this calculation can't be relied on for which of its orbitals are filled.", "At Sc, Te1 and Te2, a coarser mesh of k-points may change the gradient by up to a quarter, or by 0.04 × 10²¹ V/m² where it is small.", "Where the asymmetry is near 1, Vzz's sign and axis say little.", "The remaining notes are on the crystal's structure and ground state.", "The magnetic order is undecided, since an order that lay near or below parallel spins in rougher runs has no final run on this structure."]}, "run_times": {"this_property": ["r²SCAN+rVV10 single point with electric field gradients, with its SCF unconverged, 2 runs (24 atoms, spin-polarised): 22 min (140 k-points) and 89 min (294 k-points) on 16 vCPUs (Intel Xeon).", "r²SCAN+rVV10 single point with electric field gradients (24 atoms, 294 k-points, spin-polarised): 2.8 h on 16 vCPUs (Intel Xeon).", "r²SCAN+rVV10 single point with electric field gradients (24 atoms, 140 k-points, spin-polarised): 62 min on 32 vCPUs (Intel Xeon).", "Together these used 107 vCPU-hours."]}}